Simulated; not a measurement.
{"formula": "In2(CN2)3", "space_group": "R-3c", "property": "point defect", "of": {"defect": "Sn on In's site"}, "method": {"name": "r²SCAN supercell at one k-point, searched from several starting structures in PBEsol, corrected for its size, and set against HSE06's band edges", "program": "VASP 6.6.1, with our DFT code for the band edges and the permittivity, and pydefect 0.10.1 for the correction"}, "notes": ["Charges from +1 to −1 were calculated, in a supercell of 66 atoms whose images lie 10.3 Å apart. There, at one mean-value k-point, away from Γ, VASP relaxed nine defect structures with PBEsol, and then, with r²SCAN, the best at each charge that the defect held. A relaxation stops, often at its first step in the second functional, once it is predicted to gain under 4 meV more in the first or 8 meV in the second, and that gain is counted. One that runs out of steps may have up to 50 meV left. The size correction (after Kumagai and Oba) uses a static permittivity of 6.3 to 14.2 by axis.", "The remaining notes are on the crystal's structure and ground state.", "The gap in r²SCAN is typically 20 to 30% too narrow, by our tests."], "caution": "Some of these results are doubtful; see the notes after them.", "values": {"host_band_gap_eV": 3.37, "stable_charges": null, "transition_levels": [{"charges": "+1/0", "above_valence_band_eV": null, "below_conduction_band_eV": null}, {"charges": "0/-1", "above_valence_band_eV": null, "below_conduction_band_eV": null}], "formation_energy_with_fermi_level_at_valence_band_top_eV": {"+1": -1.27, "0": null, "-1": 4.03}, "formation_energy_with_fermi_level_in_mid_gap_eV": null, "growth_for_these_energies": {"chemical_potentials_from_elements_at_0_K_eV": {"Sn": 0.0, "In": -0.18}, "in_equilibrium_with": ["elemental C", "elemental Sn", "solid InN from the Materials Project"]}, "unpaired_electrons": {"+1": 0, "0": 1, "-1": 0}}, "structure": {"cell": {"a": 6.094, "c": 28.914}, "sites": [["In", "12c", 0, 0, 0.1638], ["C", "18e", 0.303, 0, 0.25], ["N", "36f", 0.0047, 0.3987, 0.9574]], "relaxed_in": "r²SCAN", "starting_structure": "a calculated one from the Alexandria database"}, "ground_state": {"method": "r²SCAN", "program": "our DFT code", "energy_above_hull_meV_per_atom": 0, "magnetic_order": "none"}, "notes_on_the_results": {"notes": ["Aligned by the mean electrostatic potential, HSE06's valence-band top lies 0.48 eV below r²SCAN's, and its conduction-band bottom 0.25 eV above r²SCAN's, whose gap is 2.64 eV with the supercell's settings. Unless it is said below, a deep level stays put while those edges move, so its depth changes by that edge's shift.", "The charges' crossing (+1/−1) lies 2.65 eV above the valence-band top.", "At a charge of +1, it has 6 N at 2.14 to 2.18 Å, where In had 6 N at 2.21 to 2.27 Å. At a charge of −1, it has 6 N at 2.35 to 2.58 Å, where In had 6 N at 2.21 to 2.27 Å. At a charge of 0 the defect has the localised electron. 36% of its orbital is on one Sn. The Sn's 6 bonds to N, of 2.14 to 2.18 Å, lengthen by between 0.09 and 0.13 Å.", "By these energies the crystal can't form from N₂ at 1000 K and 1 bar (−1.03 eV for N), so the growth that needs the least of that gas is taken, whether or not it is the best.", "The following capture's numbers are only for information, and aren't settled, since the energy of one of its two charges isn't. At a charge of 0 the defect can capture a hole from the valence-band top, which frees 2.39 eV. The atoms then move, by 2.0 amu^½ Å in mass-weighted distance, and give 0.90 eV to phonons, so the emission peaks at 1.49 eV. Of that relaxation, 0.29 eV is the correction for the cell's size, mostly for the ions' polarisation beyond it. The motion and its forces are only those within the cell. By the forces that set off that motion, the phonons' mean energy is 78 meV, and so the Huang–Rhys factor is 11. That makes the band 0.62 eV wide at half its height in the cold, and 0.65 eV at 300 K. The two states' parabolas cross 0.62 eV up, which is the classical barrier to capture without light. Any error in HSE06's gap passes into these energies.", "At a charge of 0 the electron is loosely trapped. In our tests such ones came out up to 1.1 eV deeper than in HSE06, so that charge's energy and levels aren't settled. That charge may be the lowest in mid-gap, so the energy there isn't settled.", "These numbers aren't settled, and are only for information. The charges that came out stable are +1, 0 and −1. With the Fermi level at the valence-band top, the formation energy came out at 1.12 eV at a charge of 0. A localised carrier's energy is from an orbital of the distorted cell without it, and moves with its band edge from r²SCAN to HSE06. Counted from the valence-band top, the runs put the level (+1/0) at 2.39 eV and the level (0/−1) at 2.91 eV. In mid-gap the formation energy came out at 0.41 eV.", "With the Fermi level less than 1.27 eV above the valence-band top its energy is below zero, so it would form until it had pushed the Fermi level back.", "Only the nearest neighbours are listed, so longer bonds may be left out. HSE06 often makes so wide a gap too narrow, by a few tenths of an eV or, in the widest, by over 2 eV, so levels may lie further from one edge or both than is given, and one just inside the true gap may be missed. The edges' error also passes into the formation energies of charged states, and of those with a shallow or localised carrier."], "on_the_method": {"known_error": "Twenty donors' levels were 0.15 eV from measured ones on average, but the seven deeper than 0.1 eV were 0.4 off and the worst 1.4; formation energies were 0.5 eV off for Schottky and Frenkel pairs, nearly all in halides, and a like calculation of neutral oxygen vacancies was 0.8 eV off."}}, "run_times": {"this_property": ["Our DFT code, r²SCAN single point (22 atoms, 32 k-points): 6 s on 4 vCPUs (Intel Xeon Platinum 8375C).", "Our DFT code, HSE06 single point with band energies (22 atoms, 32 k-points, bands at 1 k-point): 28 s on 16 vCPUs (AMD EPYC).", "Our DFT code, r²SCAN single point with band energies (22 atoms, 64 k-points, bands at 4 k-points): 2 s on one H100 GPU.", "Our DFT code, r²SCAN DFPT Γ-point phonons, permittivity and Born charges with their ground state (22 atoms, 49 k-points, further k-points of its own for the field's response): 2.1 min on 4 vCPUs (AMD EPYC).", "pydefect, finite-size charge corrections, 14 runs: 2 to 5 s each on 4 vCPUs (Intel Xeon), summing to 39 s.", "Its runs, timed or not, include those on the perfect crystal, and any on an element, but not those behind its hull of competing phases."]}}